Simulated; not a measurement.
{"material": "amorphous SiO₂/largely crystalline HfO₂ with an oxide layer of 50% Mg and 50% Sc, at 10.9×10¹⁴ cations/cm²", "family": "thinner and thicker dipole layers between amorphous silica and largely crystalline hafnia", "design": {"dopant": "Sc", "codopant": "Mg", "share": 50, "cations": 12}, "added_cations_1e14_per_cm2": {"Mg": 5.44, "Sc": 5.44}, "method": "Learned potentials made this structure. NEP89 quenched the two films, and PET-MAD relaxed them, and then, with every mass set to 25 u, melted the middle of the stack at 5000 K, held it at 3200 K for 4.5 ps, cooled it to 1400 K in 9 ps and then to 100 K, and relaxed it. r²SCAN at 500 eV (PAW, Γ point, dipole correction) then relaxed it for up to 12 steps, towards 0.12 eV/Å. Atoms tagged 0 stayed where the potentials put them, and those tagged 2 moved as one body. The undoped stacks' and crystalline oxides' values were calculated beforehand in the DFT code, with the same PAW files. A threshold shift is the vacuum step of a blank, which is the same stack with a layer of HfO₂, less this stack's. The blank's layer has as many cations as this one. What HSE06 adds to the blank is taken from a blank with eight. No cell was tested for whether bonds still join the silica to the hafnia.", "check_against_measurements": "At this dose the method failed its check. With La, Al and Y, mean shifts from the blank were 0.37 V off, where predicting no shift gives 0.29, though the three came out in the measured order. From the stack with no layer, which wasn't the check's zero, they were 0.20 V off. The measured values were interpolated or scaled from other doses, and the other elements and quantities are unchecked at this one. Measured with Mg alone, in other stacks: −0.2 V (Ritzenthaler et al., ICICDT 2015) and −0.5 V (Sato et al., VLSI Symposium 2008), both at unknown doses. Measured with Sc alone, in other stacks: −0.05 V for a whole film of its oxide, with fixed charge taken out (Adachi et al., ECS Transactions 11(4), 157, 2007).", "limits": "There is no silicon channel, gate metal or fixed charge, and the layer was put at the interface by hand. The potentials have no explicit long-range electrostatics. PET-MAD's energies favour large dipoles more than r²SCAN's do, so it probably exaggerates differences between layers. The slab's free faces can set its gap. The melt's height is fixed by an assumed volume for each oxide, which the added thickness mostly repeats.", "note": "This is one small glass. Its step scatters from glass to glass by 0.6 to 1.2 V, depending on the layer, so only the mean of many is a prediction. A state's shares are as the DFT code divides it among the atoms, and another division would give other shares.", "zero_of_the_shifts": "The blank only adds HfO₂ to HfO₂, which should shift nothing, yet its vacuum step lies 0.41 ± 0.05 V from that of the stack with no layer, for an unknown cause. So the zero of these shifts is unsure by about that much, and those from the blank were mostly more negative than the measured ones.", "threshold_shift_of_all_cells_V": {"mean": -0.558, "standard_error": 0.078, "cells": 127, "mean_from_the_stack_with_no_layer": -0.146}, "r2SCAN": {"vacuum_step_hafnia_less_silica_eV": -0.914, "slab_gap_eV": 3.925, "highest_filled_state_shares": {"O": 0.94, "Si": 0.02, "Hf": 0.01, "Sc": 0.02, "Mg": 0.01}, "lowest_empty_state_shares": {"O": 0.35, "Si": 0.02, "Hf": 0.16, "Sc": 0.46, "Mg": 0.01}, "threshold_shift_V": -0.925, "largest_force_left_eV_per_angstrom": 0.099, "dopants": {"Mg": {"effective_coordination_number": 4.52, "oxygen_bond_angstrom": 2.018, "share_of_its_oxygens_on_Si": 0.25, "share_of_its_oxygens_on_Hf": 0.75}, "Sc": {"effective_coordination_number": 5.31, "oxygen_bond_angstrom": 2.102, "share_of_its_oxygens_on_Si": 0.34, "share_of_its_oxygens_on_Hf": 0.69}}, "Si_O_Si_bridges": 42, "oxygens_on_one_Si": 12, "O_O_bonds": 0}, "structure_from_the_learned_potentials": {"cell_angstrom": [10.5, 10.5, 29.0], "elements": "O O O O O Si Si O O O O O O O Si O O Si O O O Si Si Si Si O O Si O O O Si O Si O O O O O O O Si O O O Si O Si O O Si Si O O Si O Si O O Si Si O O O Si O Si O O Si O Si O O O O Hf Hf O Hf Hf O O O O O O O O Hf O O Hf Hf O Hf O Hf Hf O O O Hf O Hf Hf O Hf O Hf O O O O Hf O Hf Hf O Hf O Hf O Hf O O O O O O O O O O O O O O O Hf Hf Hf O O O O Sc O Sc O Mg O O Mg O O O O Sc O Sc O Sc O Mg Mg Mg O Mg O Sc", "tags": "000100001100000111100001011101001111100100100110101111101101001110011110211212212211111222212122211111211222112122121222111211122212112221212112111111111111111111111111111", "positions_angstrom": [[8.595, 2.858, 5.185], [7.49, 2.323, 7.495], [4.572, 2.184, 7.78], [1.668, 5.848, 12.055], [8.938, 7.068, 8.436], [7.246, 3.088, 6.086], [4.482, 1.883, 6.19], [7.182, 4.684, 6.369], [6.408, 10.245, 15.508], [4.858, 0.014, 9.422], [0.291, 10.341, 7.85], [3.583, 8.041, 5.733], [9.866, 8.601, 6.143], [5.073, 6.066, 6.297], [10.054, 2.414, 5.787], [8.667, 5.858, 10.427], [2.972, 3.486, 12.575], [4.871, 1.647, 9.316], [3.645, 2.089, 10.364], [5.875, 2.416, 5.506], [7.478, 7.368, 6.335], [3.532, 6.531, 6.337], [8.811, 2.454, 8.417], [7.055, 8.055, 12.378], [6.568, 6.095, 6.872], [8.461, 3.537, 9.549], [2.308, 10.415, 10.048], [2.587, 1.117, 11.07], [2.935, 6.519, 7.858], [3.08, 4.809, 10.094], [10.207, 0.818, 5.449], [3.209, 9.513, 6.321], [6.764, 6.973, 13.618], [9.979, 8.692, 11.557], [8.283, 1.591, 14.43], [1.102, 1.414, 11.708], [9.013, 1.147, 9.28], [2.65, 5.409, 5.523], [6.499, 6.269, 8.493], [6.201, 2.223, 10.019], [4.184, 0.282, 5.945], [2.167, 3.931, 6.064], [0.74, 5.698, 9.102], [8.343, 9.506, 7.962], [10.048, 2.59, 7.397], [7.066, 6.082, 10.043], [7.809, 2.859, 12.082], [9.527, 10.202, 8.859], [6.431, 4.721, 10.673], [0.786, 3.398, 5.361], [2.908, 4.881, 11.748], [1.299, 0.278, 12.911], [9.683, 9.664, 10.349], [3.567, 8.218, 10.379], [9.937, 6.465, 9.635], [2.064, 4.099, 7.699], [3.545, 9.513, 9.451], [2.998, 0.321, 12.581], [1.741, 9.798, 5.725], [7.252, 3.308, 10.642], [8.673, 8.107, 7.167], [3.147, 9.31, 7.923], [0.14, 7.46, 10.756], [6.07, 9.257, 12.699], [6.765, 1.299, 15.061], [3.262, 2.797, 5.66], [2.335, 5.307, 8.77], [6.684, 7.385, 10.938], [8.672, 8.398, 12.441], [8.529, 3.086, 13.57], [10.114, 3.302, 13.478], [0.245, 10.005, 6.259], [3.859, 2.87, 23.748], [2.39, 2.948, 19.908], [4.048, 6.671, 15.886], [1.418, 2.869, 23.809], [9.05, 0.987, 19.597], [2.567, 4.619, 23.383], [9.067, 8.118, 21.794], [2.814, 8.287, 16.309], [10.479, 6.368, 22.284], [9.108, 9.874, 23.745], [2.185, 0.993, 18.24], [7.441, 7.182, 16.654], [9.69, 6.391, 15.201], [4.559, 9.932, 20.165], [2.355, 4.311, 17.781], [9.107, 2.873, 23.747], [6.666, 2.871, 23.802], [2.566, 1.118, 23.382], [6.347, 1.121, 21.984], [7.837, 6.575, 19.588], [7.813, 4.62, 23.376], [6.172, 2.818, 18.182], [1.418, 9.867, 23.807], [10.48, 2.87, 22.278], [9.07, 1.127, 21.791], [3.557, 4.596, 19.587], [3.66, 1.294, 19.662], [3.522, 8.137, 13.671], [2.675, 6.406, 19.618], [0.879, 0.854, 14.305], [2.566, 8.117, 23.384], [7.49, 4.4, 18.399], [10.084, 8.051, 16.225], [5.228, 6.371, 22.274], [6.343, 4.621, 21.985], [7.814, 8.12, 23.376], [10.33, 4.831, 18.111], [3.526, 4.577, 16.151], [3.819, 1.121, 21.797], [7.914, 9.576, 18.868], [6.667, 6.371, 23.8], [3.86, 9.873, 23.754], [9.049, 8.134, 19.754], [3.818, 8.125, 21.797], [4.036, 8.036, 19.602], [7.816, 1.121, 23.374], [1.095, 1.12, 21.993], [10.482, 9.868, 22.278], [10.29, 6.391, 20.212], [9.038, 4.781, 19.613], [4.904, 4.6, 17.876], [5.229, 2.87, 22.275], [10.292, 8.084, 18.205], [1.075, 9.35, 16.092], [9.995, 2.858, 19.99], [1.093, 4.621, 21.997], [1.42, 6.368, 23.815], [3.862, 6.371, 23.751], [10.309, 9.861, 20.169], [6.667, 9.871, 23.802], [2.672, 8.721, 18.25], [3.749, 9.94, 15.644], [9.064, 4.626, 21.792], [3.816, 4.625, 21.794], [9.108, 6.37, 23.756], [0.453, 2.879, 16.145], [1.095, 8.115, 21.996], [7.038, 9.092, 17.077], [5.228, 9.872, 22.279], [4.811, 6.52, 13.96], [4.723, 1.401, 17.981], [6.344, 8.122, 21.985], [1.951, 4.826, 14.933], [6.651, 2.268, 16.333], [6.337, 6.175, 18.33], [0.738, 9.266, 12.498], [4.706, 10.051, 13.879], [7.345, 1.766, 19.3], [1.045, 6.456, 18.615], [1.345, 6.792, 16.646], [7.78, 4.208, 14.385], [0.949, 9.928, 18.274], [4.978, 2.944, 20.078], [4.116, 5.935, 12.197], [5.452, 8.102, 18.108], [8.843, 9.612, 16.175], [1.388, 2.988, 14.248], [10.096, 1.019, 17.918], [2.556, 7.604, 11.959], [3.341, 2.644, 15.407], [0.957, 2.774, 18.281], [4.949, 4.67, 14.605], [4.482, 3.002, 13.771], [3.388, 1.084, 16.605], [7.846, 5.983, 14.981], [5.602, 1.464, 13.911], [9.967, 0.977, 15.851], [5.132, 6.278, 20.084], [0.346, 5.001, 16.092]]}, "structure_after_r2SCAN": {"cell_angstrom": [10.5, 10.5, 29.0], "elements": "O O O O O Si Si O O O O O O O Si O O Si O O O Si Si Si Si O O Si O O O Si O Si O O O O O O O Si O O O Si O Si O O Si Si O O Si O Si O O Si Si O O O Si O Si O O Si O Si O O O O Hf Hf O Hf Hf O O O O O O O O Hf O O Hf Hf O Hf O Hf Hf O O O Hf O Hf Hf O Hf O Hf O O O O Hf O Hf Hf O Hf O Hf O Hf O O O O O O O O O O O O O O O Hf Hf Hf O O O O Sc O Sc O Mg O O Mg O O O O Sc O Sc O Sc O Mg Mg Mg O Mg O Sc", "tags": "000100001100000111100001011101001111100100100110101111101101001110011110211212212211111222212122211111211222112122121222111211122212112221212112111111111111111111111111111", "positions_angstrom": [[8.595, 2.858, 5.185], [7.49, 2.323, 7.495], [4.572, 2.184, 7.78], [1.607, 5.878, 11.937], [8.938, 7.068, 8.436], [7.246, 3.088, 6.086], [4.482, 1.883, 6.19], [7.182, 4.684, 6.369], [6.312, 10.411, 15.285], [4.834, 0.037, 9.445], [0.291, 10.341, 7.85], [3.583, 8.041, 5.733], [9.866, 8.601, 6.143], [5.073, 6.066, 6.297], [10.054, 2.414, 5.787], [8.652, 5.872, 10.439], [2.963, 3.574, 12.498], [4.846, 1.666, 9.313], [3.59, 2.135, 10.294], [5.875, 2.416, 5.506], [7.478, 7.368, 6.335], [3.532, 6.531, 6.337], [8.811, 2.454, 8.417], [6.969, 8.188, 12.286], [6.568, 6.095, 6.872], [8.438, 3.57, 9.506], [2.263, 10.452, 9.984], [2.508, 1.18, 10.978], [2.935, 6.519, 7.858], [3.126, 4.824, 10.058], [10.207, 0.818, 5.449], [3.209, 9.513, 6.321], [6.668, 7.137, 13.528], [9.922, 8.748, 11.569], [8.256, 1.746, 14.305], [1.012, 1.489, 11.567], [9.002, 1.148, 9.276], [2.65, 5.409, 5.523], [6.499, 6.269, 8.493], [6.17, 2.259, 9.999], [4.184, 0.282, 5.945], [2.167, 3.931, 6.064], [0.748, 5.732, 9.126], [8.343, 9.506, 7.962], [10.048, 2.59, 7.397], [7.057, 6.118, 10.036], [7.791, 2.924, 12.01], [9.527, 10.202, 8.859], [6.397, 4.767, 10.655], [0.786, 3.398, 5.361], [2.891, 4.965, 11.686], [1.212, 0.417, 12.826], [9.702, 9.689, 10.335], [3.51, 8.262, 10.388], [9.93, 6.479, 9.659], [2.064, 4.099, 7.699], [3.52, 9.544, 9.45], [2.904, 0.438, 12.497], [1.741, 9.798, 5.725], [7.218, 3.358, 10.588], [8.673, 8.107, 7.167], [3.147, 9.31, 7.923], [0.086, 7.495, 10.801], [5.96, 9.386, 12.523], [6.714, 1.464, 14.88], [3.262, 2.797, 5.66], [2.335, 5.307, 8.77], [6.682, 7.463, 10.858], [8.581, 8.538, 12.414], [8.522, 3.238, 13.457], [10.092, 3.483, 13.312], [0.245, 10.005, 6.259], [3.729, 3.148, 23.511], [2.266, 3.212, 19.693], [3.963, 6.852, 15.795], [1.288, 3.148, 23.572], [8.933, 1.238, 19.372], [2.437, 4.897, 23.146], [8.937, 8.397, 21.557], [2.705, 8.498, 16.045], [10.349, 6.646, 22.047], [8.978, 10.152, 23.508], [2.05, 1.232, 18.044], [7.348, 7.393, 16.464], [9.591, 6.62, 14.944], [4.424, 10.204, 19.924], [2.209, 4.601, 17.597], [8.977, 3.151, 23.51], [6.536, 3.149, 23.564], [2.436, 1.397, 23.145], [6.217, 1.399, 21.746], [7.731, 6.841, 19.345], [7.683, 4.898, 23.139], [6.063, 3.056, 17.975], [1.288, 10.145, 23.57], [10.35, 3.149, 22.041], [8.94, 1.405, 21.554], [3.435, 4.866, 19.388], [3.537, 1.563, 19.442], [3.378, 8.279, 13.629], [2.559, 6.675, 19.388], [0.802, 1.069, 14.182], [2.436, 8.396, 23.147], [7.365, 4.648, 18.184], [9.986, 8.282, 15.973], [5.099, 6.649, 22.037], [6.213, 4.899, 21.748], [7.684, 8.398, 23.139], [10.177, 5.105, 17.846], [3.432, 4.781, 16.014], [3.689, 1.399, 21.56], [7.82, 9.825, 18.646], [6.537, 6.65, 23.563], [3.73, 10.151, 23.517], [8.963, 8.382, 19.519], [3.688, 8.403, 21.56], [3.917, 8.312, 19.357], [7.686, 1.399, 23.137], [0.965, 1.398, 21.756], [10.352, 10.146, 22.041], [10.186, 6.656, 19.969], [8.923, 5.05, 19.367], [4.79, 4.83, 17.694], [5.099, 3.149, 22.038], [10.195, 8.34, 17.955], [0.98, 9.559, 15.814], [9.874, 3.125, 19.744], [0.963, 4.9, 21.76], [1.29, 6.646, 23.578], [3.732, 6.649, 23.514], [10.202, 10.119, 19.934], [6.538, 10.15, 23.565], [2.561, 8.962, 17.987], [3.657, 10.176, 15.46], [8.934, 4.905, 21.555], [3.686, 4.903, 21.557], [8.978, 6.648, 23.519], [0.4, 3.116, 15.961], [0.965, 8.393, 21.758], [6.955, 9.3, 16.877], [5.098, 10.15, 22.042], [4.729, 6.706, 13.889], [4.578, 1.694, 17.759], [6.215, 8.4, 21.748], [1.903, 5.042, 14.73], [6.582, 2.418, 16.154], [6.214, 6.42, 18.117], [0.662, 9.37, 12.498], [4.642, 10.243, 13.732], [7.213, 1.985, 19.081], [0.937, 6.697, 18.361], [1.229, 7.02, 16.386], [7.765, 4.352, 14.273], [0.831, 10.16, 18.045], [4.866, 3.209, 19.859], [4.037, 6.064, 12.155], [5.35, 8.368, 17.891], [8.747, 9.84, 15.973], [1.372, 3.179, 14.094], [9.977, 1.27, 17.698], [2.426, 7.674, 11.919], [3.268, 2.854, 15.254], [0.834, 3.024, 18.079], [4.942, 4.873, 14.53], [4.488, 3.204, 13.697], [3.249, 1.294, 16.419], [7.755, 6.132, 14.851], [5.571, 1.647, 13.717], [9.863, 1.218, 15.671], [5.013, 6.551, 19.853], [0.25, 5.233, 15.839]]}, "run_times": ["melt and quench of 2 cells with the learned potential PET-MAD, 64 runs (171 atoms): 2,186 to 6,576 s each on 4 vCPUs (AMD EPYC, Intel Xeon).", "r²SCAN relaxation, 127 runs (171 atoms): 106 to 808 s each on 16 vCPUs (AMD EPYC, Intel Xeon).", "HSE06 single point, 4 runs (171 atoms): 643 to 748 s each on 16 vCPUs (AMD EPYC)."]}